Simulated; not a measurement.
{"title": "On fluorinated α-Al₂O₃(0001), with 15.3 F per nm², one Al atom takes 3 H in exchange for the surface's halide", "sort": "ligand exchange", "process": "A model of a step in thermal atomic layer etching. Materials and reagents are varied systematically, so this pair needn't be a known or workable etch.", "surface": "fluorinated α-Al₂O₃(0001), with 15.3 F per nm². The reacting atom is one of the top Al atoms, chosen for its bonds to F. It starts with 3 O and 3 F as neighbours, of which no F is terminal.", "notation": "Each energy is that of its equation's right side less the left, so it's negative where energy is released. What isn't in square brackets is a gas.", "series": [{"series": "On fluorides and fluorinated surfaces, a metal atom takes 3 H in exchange for the surface's halide", "what_changes": "the surface", "here": "fluorinated α-Al₂O₃(0001), with 15.3 F per nm²"}, {"series": "On surfaces of Al₂O₃ that end in a halide, a metal atom takes 3 H in exchange for the surface's halide", "what_changes": "the face or the site", "here": "fluorinated α-Al₂O₃(0001), with 15.3 F per nm²"}, {"series": "On fluorinated α-Al₂O₃(0001), with 15.3 F per nm², one Al atom takes 3 of an anionic ligand in exchange for the surface's halide", "what_changes": "the ligand", "here": "H"}, {"series": "On fluorinated α-Al₂O₃(0001), with 15.3 F per nm², one Al atom takes one H after another", "what_changes": "their number", "here": 3}, {"series": "On fluorides and fluorinated surfaces, a metal atom takes as many H as its valence", "what_changes": "the surface", "here": "fluorinated α-Al₂O₃(0001), with 15.3 F per nm²"}], "method": {"slab": "The slab was cut from the bulk crystal, with 4 Al–O₃–Al layers, of which the lowest is held. Each outer Al and its three O were replaced by three F. Its back has the same ending, which is held too. For this record DFT relaxed all but the 28 held atoms of the slab's 126 (Al₄₂O₄₂F₄₂), in a periodic cell of 12.58 by 12.58 Å at 120° (1.37 nm²) that is 25 Å high.", "dft": "Plane-wave PAW DFT in our DFT code, with a cutoff of 570 eV (around which the plane waves fade out), the Γ point alone, Gaussian smearing of 0.02 eV and a dipole correction. Each gas is one molecule in a box, at the same cutoff. Structures were converged on r²SCAN+rVV10's own forces, to 0.03 eV/Å unless a doubt says otherwise, by our optimiser, in which a learned potential only chooses the next point. Each energy is then a single point with a search for lower electronic states, magnetic ones included. The values in HSE06-D3(BJ), rev-vdW-DF2, RPBE and ωB97M-V are such single points on r²SCAN+rVV10's structures, and not those methods' own minima or saddles. RPBE has no dispersion term, so can put a state that dispersion binds, as it does a large adsorbed molecule, far too high.", "search": "Each changed surface was searched with the potential PET-MAD-S 1.6, learned from r²SCAN without spin, with D3(BJ) added, in 432 to 480 relaxations from random starts, short hot dynamics, ligands placed anew and hops of anions. Only forms in which every ligand is whole and bonded to the reacting atom, and no other metal atom has moved by over 1.6 Å, were counted. Those counts include a deeper search, from new starts and with more moves of anions, for the surface with 2 H on its Al atom and 2 F fewer, the surface with 3 H on its Al atom and 3 F fewer and the surface without its Al atom and 3 F. The vacancy was also searched without the limit on moves, which gained 0.1 eV at most. Molecules' shapes and spins were searched with the learned potential OrbMol-v2. DFT relaxed the lowest one or few of each, and its own lowest is given. A lower form may exist."}, "known_errors": ["This sort missed our check against the temperatures at which chlorosilanes and TiCl₄ begin to etch fluoride powders, which tests only an order. Over 17 cases, the energy of an atom's whole removal from one flat face in r²SCAN+rVV10 put 28 of 38 like pairs (74%) in the measured order, where the mark was 75% and chance gives 50%. Those cases rest on seven slabs, and no other ligand or sort of surface was tested.", "A search with twice the effort and another seed led DFT to a form of one of the changed surfaces over 0.1 eV lower in 11 of 46 repeated cases (by up to 1.33 eV). Those repeats were made without any deeper search. On halides, slabs with 1.5 to 2.1 times the atoms changed 12 cases' energies by 0.076 eV on average (2.1% of their mean size), and by at most 0.22. VASP, on the same structures and where it found the same total moments, changed 26 cases' energies by 0.035 eV on average (1.3% of their mean size), and by at most 0.18. A finer k-mesh changed 24 cases' energies by 0.007 eV on average (0.2% of their mean size), and by at most 0.08.", "With two or more ligands on the atom, one search alone can miss a far lower form. ", "Molecules and crystals passed our check of the changes between like cases, against measured or tabulated enthalpies, which include the vibrations that these energies lack. r²SCAN+rVV10's mean errors, with their shares of the enthalpies' mean size, were 0.17 eV (5%) for 19 sublimations of halides, 0.10 eV (9%) for 13 gaseous dimers and adducts, 0.31 eV (33%) for 9 gas reactions that each exchange two to four F for Cl (half of it from InF₃ alone) and 0.33 eV (35%) for 4 reactions that form gaseous acetylacetonates. In the first two groups its values mostly lie above the enthalpies. On r²SCAN+rVV10's structures the four shares were 4, 8, 50 and 52% in HSE06-D3(BJ); 11, 10, 39 and 46% in rev-vdW-DF2; 43, 42, 41 and 53% in RPBE; 4, 5, 35 and 24% in ωB97M-V.", "Energies are electronic ones, extrapolated to no smearing, with no zero-point, thermal or entropy terms and no spin–orbit coupling. They hold for this slab and coverage, and the slab's size wasn't varied for this case.", "These are differences between minima. No barrier was calculated, nor any decomposition of the ligands, and each gas is the one written molecule, though some would condense or form larger ones."], "doubts": ["Its metal atoms are sixfold, under a closed layer of bridging F, so it's probably far less reactive than a rough fluorinated surface."], "values": [{"quantity": "energy to take up the last ligand from its acid", "definition": "[the surface with 2 H on its Al atom and 2 F fewer] + H₂ → [the surface with 3 H on its Al atom and 3 F fewer] + HF", "eV": {"r²SCAN+rVV10": 2.2, "HSE06-D3(BJ)": 1.92, "rev-vdW-DF2": 2.01, "RPBE": 1.71, "ωB97M-V": 2.11}, "agreement": "The 4 methods with dispersion agree on the sign, and span 0.28 eV, or 13% of r²SCAN+rVV10's value. RPBE, without dispersion, has the same sign as r²SCAN+rVV10."}, {"quantity": "energy for the atom to leave with its ligands", "definition": "[the surface with 3 H on its Al atom and 3 F fewer] → [the surface without its Al atom and 3 F] + AlH₃", "eV": {"r²SCAN+rVV10": 3.58, "HSE06-D3(BJ)": 3.64, "rev-vdW-DF2": 3.11, "RPBE": 2.15, "ωB97M-V": 3.38}, "agreement": "The 4 methods with dispersion agree on the sign, and span 0.53 eV, or 15% of r²SCAN+rVV10's value. RPBE, without dispersion, has the same sign as r²SCAN+rVV10."}, {"quantity": "energy for the atom to leave as its plain halide", "definition": "[the starting surface] → [the surface without its Al atom and 3 F] + AlF₃", "eV": {"r²SCAN+rVV10": 4.86, "HSE06-D3(BJ)": 4.6, "rev-vdW-DF2": 4.01, "RPBE": 2.45, "ωB97M-V": 4.67}, "agreement": "The 4 methods with dispersion agree on the sign, and span 0.85 eV, or 17% of r²SCAN+rVV10's value. RPBE, without dispersion, has the same sign as r²SCAN+rVV10."}, {"quantity": "energy of the whole removal from this site", "definition": "[the starting surface] + 3 H₂ → [the surface without its Al atom and 3 F] + AlH₃ + 3 HF", "eV": {"r²SCAN+rVV10": 10.2, "HSE06-D3(BJ)": 9.42, "rev-vdW-DF2": 9.11, "RPBE": 7.25, "ωB97M-V": 9.72}, "agreement": "The 4 methods with dispersion agree on the sign, and span 1.09 eV, or 11% of r²SCAN+rVV10's value. RPBE, without dispersion, has the same sign as r²SCAN+rVV10."}, {"quantity": "dimerisation energy of the product", "definition": "2 AlH₃ → (AlH₃)₂", "eV": {"r²SCAN+rVV10": -1.8, "HSE06-D3(BJ)": -1.74, "rev-vdW-DF2": -1.59, "RPBE": -1.48, "ωB97M-V": -1.58}, "agreement": "The 4 methods with dispersion agree on the sign, and span 0.22 eV, or 12% of r²SCAN+rVV10's value. RPBE, without dispersion, has the same sign as r²SCAN+rVV10."}, {"quantity": "energy to take up the last ligand from another reagent", "definition": "[the surface with 2 H on its Al atom and 2 F fewer] + SiH₄ → [the surface with 3 H on its Al atom and 3 F fewer] + SiH₃F", "eV": {"r²SCAN+rVV10": 1.05, "HSE06-D3(BJ)": 0.93, "rev-vdW-DF2": 0.91, "RPBE": 0.74, "ωB97M-V": 1.01}, "agreement": "The 4 methods with dispersion agree on the sign, and span 0.14 eV, or 13% of r²SCAN+rVV10's value. RPBE, without dispersion, has the same sign as r²SCAN+rVV10."}, {"quantity": "energy of the whole removal from this site by that reagent", "definition": "[the starting surface] + 3 SiH₄ → [the surface without its Al atom and 3 F] + AlH₃ + 3 SiH₃F", "eV": {"r²SCAN+rVV10": 6.73, "HSE06-D3(BJ)": 6.42, "rev-vdW-DF2": 5.81, "RPBE": 4.33, "ωB97M-V": 6.41}, "agreement": "The 4 methods with dispersion agree on the sign, and span 0.92 eV, or 14% of r²SCAN+rVV10's value. RPBE, without dispersion, has the same sign as r²SCAN+rVV10."}], "states": {"about": "All of these are r²SCAN+rVV10's, unless a key names another method. An atom's number is its place in the cell, and a bonded neighbour is any atom within about 1.3 times the sum of the covalent radii. A slab's gap and edges are those of the whole thin slab at its k-points, surface states and underside included, so they aren't the material's own. Where a molecule has no bound empty level, its LUMO is a state of its box. The dipole is the whole cell's, and is positive where its positive end is on top. Numbers differ from state to state. Positions are those of the reacting atom, its ligands and their bonded neighbours, or of the atoms around a vacancy, with the vacuum along +z.", "each": [{"state": "the starting surface", "formula": "Al₄₂O₄₂F₄₂", "bonded_neighbours_Å": {"Al104": "F113 1.76, F116 1.76, F120 1.76, O79 1.92, O74 1.92, O73 1.92"}, "bonds_that_tie_it_to_the_surface_Å": {"Al104": [1.76, 1.76, 1.76, 1.92, 1.92, 1.92]}, "bader_charges_e": {"Al104": 2.62}, "gap_eV": {"r²SCAN+rVV10": 7.71, "HSE06-D3(BJ)": 8.7}, "band_edges_from_the_vacuum_eV": {"r²SCAN+rVV10": {"highest_filled": -9.32, "lowest_empty": -1.61}, "HSE06-D3(BJ)": {"highest_filled": -10.19, "lowest_empty": -1.5}}, "dipole_e_Å": -0.04, "positions_Å": "O73 1.11 0.96 10.24; O74 0.28 -1.44 10.24; O79 -1.39 0.48 10.24; Al104 0.00 0.00 11.48; F113 1.52 -0.31 12.31; F116 -1.03 -1.15 12.31; F120 -0.49 1.47 12.31"}, {"state": "the surface with 2 H on its Al atom and 2 F fewer", "formula": "Al₄₂H₂O₄₂F₄₀", "bonded_neighbours_Å": {"Al104": "H126 1.67, H125 1.67, F113 1.77, O79 1.92, O74 1.95, O73 1.96"}, "bonds_that_tie_it_to_the_surface_Å": {"Al104": [1.77, 1.92, 1.95, 1.96]}, "ligands'_bonds_to_metal_atoms_Å": ["H: H125–Al92 1.77, H125–Al104 1.67", "H: H126–Al96 1.77, H126–Al104 1.67"], "rise_from_its_starting_place_Å": 0.02, "bader_charges_e": {"Al104": 2.54, "H125": -0.79, "H126": -0.78, "sum over the ligands": -1.57}, "gap_eV": {"r²SCAN+rVV10": 7.33, "HSE06-D3(BJ)": 8.13}, "dipole_e_Å": 0.03}, {"state": "the surface with 3 H on its Al atom and 3 F fewer", "formula": "Al₄₂H₃O₄₂F₃₉", "bonded_neighbours_Å": {"Al104": "H125 1.68, H124 1.68, H126 1.68, O79 1.95, O74 1.95, O73 1.95"}, "bonds_that_tie_it_to_the_surface_Å": {"Al104": [1.95, 1.95, 1.95]}, "ligands'_bonds_to_metal_atoms_Å": ["H: H124–Al92 1.78, H124–Al104 1.68", "H: H125–Al96 1.78, H125–Al104 1.68", "H: H126–Al95 1.78, H126–Al104 1.68"], "rise_from_its_starting_place_Å": 0.02, "bader_charges_e": {"Al104": 2.49, "H124": -0.79, "H125": -0.79, "H126": -0.79, "sum over the ligands": -2.36}, "gap_eV": {"r²SCAN+rVV10": 7.17, "HSE06-D3(BJ)": 7.97}, "band_edges_from_the_vacuum_eV": {"r²SCAN+rVV10": {"highest_filled": -8.75, "lowest_empty": -1.58}, "HSE06-D3(BJ)": {"highest_filled": -9.41, "lowest_empty": -1.44}}, "dipole_e_Å": 0.06, "positions_Å": "O73 1.10 0.97 10.22; O74 0.29 -1.44 10.22; O79 -1.39 0.46 10.22; Al92 -1.76 2.03 11.16; Al95 2.64 0.51 11.16; Al96 -0.88 -2.54 11.16; Al104 0.00 0.00 11.50; H124 -0.51 1.41 12.25; H125 -0.97 -1.15 12.25; H126 1.48 -0.26 12.25"}, {"state": "H₂", "formula": "H₂", "bonded_neighbours_Å": {"H1": "H2 0.74"}, "bader_charges_e": {"H1": 0.0, "H2": 0.0}}, {"state": "HF", "formula": "HF", "bonded_neighbours_Å": {"H1": "F2 0.92"}, "bader_charges_e": {"H1": 0.72, "F2": -0.72}}, {"state": "the surface without its Al atom and 3 F", "formula": "Al₄₁O₄₂F₃₉", "bonded_neighbours_Å": {"O74": "Al96 1.75, Al70 1.79, Al62 1.88", "O79": "Al92 1.75, Al69 1.79, Al62 1.88", "O73": "Al95 1.75, Al67 1.79, Al62 1.88", "Al96": "O74 1.75, O78 1.82, O83 1.86, F112 1.85, F118 1.86", "Al92": "O79 1.75, O76 1.82, O82 1.86, F106 1.85, F116 1.86", "Al95": "O73 1.75, O81 1.82, O88 1.86, F115 1.85, F111 1.86", "F116": "Al103 1.78, Al92 1.86", "F111": "Al99 1.78, Al95 1.86"}, "gap_eV": {"r²SCAN+rVV10": 6.72, "HSE06-D3(BJ)": 7.78}, "dipole_e_Å": 0.28, "positions_Å": "O73 7.45 11.89 10.23; O74 6.58 9.39 10.23; O79 4.84 11.39 10.23; Al92 4.46 12.93 10.98; Al95 8.96 11.46 10.98; Al96 5.44 8.29 10.98; F111 8.82 12.80 12.26; F116 3.37 12.13 12.26"}, {"state": "AlH₃", "formula": "AlH₃", "bonded_neighbours_Å": {"Al1": "H3 1.58, H2 1.58, H4 1.58"}, "bader_charges_e": {"Al1": 2.27, "H2": -0.76, "H3": -0.76, "H4": -0.76}, "homo_lumo_gap_eV": {"r²SCAN+rVV10": 5.46, "HSE06-D3(BJ)": 6.05}, "positions_Å": "Al1 7.75 8.09 7.79; H2 9.26 8.27 7.39; H3 6.75 7.37 6.80; H4 7.23 8.63 9.19"}, {"state": "AlF₃", "formula": "AlF₃", "bonded_neighbours_Å": {"Al1": "F4 1.63, F3 1.63, F2 1.63"}, "bader_charges_e": {"Al1": 2.6, "F4": -0.87}}, {"state": "(AlH₃)₂", "formula": "Al₂H₆", "bonded_neighbours_Å": {"Al1": "H2 1.57, H3 1.57, H8 1.73, H4 1.73", "Al5": "H7 1.57, H6 1.57, H4 1.73, H8 1.73"}, "bader_charges_e": {"Al1": 2.3, "Al5": 2.3, "H8": -0.83}}, {"state": "SiH₄", "formula": "SiH₄", "bonded_neighbours_Å": {"Si1": "H2 1.48, H4 1.48, H3 1.48, H5 1.48"}, "bader_charges_e": {"Si1": 2.77, "H5": -0.69}}, {"state": "SiH₃F", "formula": "SiH₃F", "bonded_neighbours_Å": {"Si1": "H3 1.48, H2 1.48, H4 1.48, F5 1.60"}, "bader_charges_e": {"Si1": 2.96, "H4": -0.7, "F5": -0.87}}]}, "run_times": ["r²SCAN+rVV10 relaxation in our DFT code, with the learned potential PET-MAD choosing the steps, 5 runs (122 to 126 atoms): 31 to 53 s each on 16 vCPUs (AMD EPYC, Intel Xeon).", "r²SCAN+rVV10 single point in our DFT code, with a search for lower electronic states, 5 runs (122 to 126 atoms): 44 to 105 s each on 16 vCPUs (AMD EPYC, Intel Xeon).", "search for low forms with the learned potential PET-MAD and D3(BJ), 9 runs (122 to 126 atoms): 1,473 to 4,270 s each on 16 vCPUs (AMD EPYC, Intel Xeon).", "search for low forms with the learned potential PET-MAD and D3(BJ) (126 atoms): 1,660 s on 32 vCPUs (Intel Xeon).", "rev-vdW-DF2 single point in our DFT code, with a search for lower electronic states, 5 runs (122 to 126 atoms): 33 to 85 s each on 16 vCPUs (AMD EPYC, AMD EPYC 9755, Intel Xeon).", "RPBE single point in our DFT code, with a search for lower electronic states, 5 runs (122 to 126 atoms): 27 to 49 s each on 16 vCPUs (AMD EPYC, AMD EPYC 9755).", "HSE06-D3(BJ) single point in our DFT code, with a search for lower electronic states, 3 runs (122 to 126 atoms): 11 to 13 s each on one H200.", "ωB97M-V single point in our DFT code, with a search for lower electronic states, 3 runs (122 to 126 atoms): 25 to 26 s each on one H200.", "HSE06-D3(BJ) single point in our DFT code, with a search for lower electronic states, 2 runs (126 atoms): 315 to 316 s each on 16 vCPUs (Intel Xeon).", "ωB97M-V single point in our DFT code, with a search for lower electronic states, 2 runs (126 atoms): 986 to 1,766 s each on 16 vCPUs (Intel Xeon).", "search for a molecule's low forms with the learned potential OrbMol-v2, 7 runs (2 to 7 atoms): 9 to 21 s each on 8 vCPUs (AMD EPYC, Intel Xeon).", "r²SCAN+rVV10 relaxation of a molecule in our DFT code, with the learned potential OrbMol-v2 choosing the steps, 7 runs (2 to 8 atoms): 10 to 37 s each on 16 vCPUs (AMD EPYC).", "r²SCAN+rVV10 single point of a molecule in our DFT code, with a search for lower electronic states, 7 runs (2 to 8 atoms): 29 to 117 s each on 8 vCPUs (AMD EPYC, Intel Xeon).", "rev-vdW-DF2 single point of a molecule in our DFT code, with a search for lower electronic states, 7 runs (2 to 8 atoms): 16 to 48 s each on 8 vCPUs (AMD EPYC, Intel Xeon).", "RPBE single point of a molecule in our DFT code, with a search for lower electronic states, 7 runs (2 to 8 atoms): 8 to 49 s each on 8 vCPUs (AMD EPYC, Intel Xeon).", "HSE06-D3(BJ) single point of a molecule in our DFT code, with a search for lower electronic states, 7 runs (2 to 8 atoms): 19 to 70 s each on 8 vCPUs (AMD EPYC, Intel Xeon).", "ωB97M-V single point of a molecule in our DFT code, with a search for lower electronic states, 6 runs (2 to 5 atoms): 63 to 215 s each on 8 vCPUs (AMD EPYC, Intel Xeon).", "a run of our DFT code that needed more memory (8 atoms): 151 s on 8 vCPUs (Intel Xeon).", "ωB97M-V single point of a molecule in our DFT code, with a search for lower electronic states (8 atoms): 226 s on 16 vCPUs (Intel Xeon)."]}